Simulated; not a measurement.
{"molecule": "RuBr(CO)4", "what": "The cross section and rate for the ionisation of bromotetracarbonylruthenium by electrons, with its polarisability, in the gas", "formula": "C4BrO4Ru", "ligands": {"CO": "carbonyl"}, "about": "Each species is calculated as one molecule in vacuum, in its lowest form found. Molecules are chosen to fill series, and some have never been made.", "series": ["The ions of MBr(CO)4, in the gas", "The ions of Ru(CO)4X, in the gas", "The ions of RuBrₙ(CO)4, in the gas", "The ions of RuBr(CO)ₙ, in the gas"], "method": {"structure": "The lowest form found of the neutral, a doublet, from starts that the learned potential OrbMol-v2 proposed. It was relaxed in ωB97X-D3(BJ), in PySCF.", "cross_section": "The binary-encounter-Bethe (BEB) model of Kim and Rudd (Phys. Rev. A 50, 3954), a formula with no fitted constant, on the binding and kinetic energies of Hartree–Fock orbitals from PySCF 2.15.1. Those are in def2-TZVP. The level with the largest share (90%) of the orbital that ωB97X-D3(BJ)'s ion lacks is moved to ωB97M-V's vertical ionisation energy, as is any that lies above that, and the others keep Hartree–Fock's energies, which are often too deep. The rates depend strongly on those levels, so they're rougher than the peak. It's the total over all the ions that a collision gives, but leaves out excitation followed by autoionisation. Orbitals of like energies are listed together. Atoms beyond Ne have that basis uncontracted, and SBKJC core potentials, after Huo and Kim (Chem. Phys. Lett. 319, 576). Ionisation from those cores is left out.", "on_G₀W₀'s_levels": "The same sum, on ωB97X-D3(BJ)'s orbitals in that basis, with their binding energies from PySCF's G₀W₀ (density-fitted, by analytic continuation), and with no level moved. Each estimates a band of the photoelectron spectrum, without spin–orbit coupling, though beyond about 20 eV a real band often breaks up into satellites. Levels that DFT puts deeper than 40 eV only keep DFT's energies, and are marked so. A level's make-up is Löwdin's, in the free atoms' orbitals. Each spin has levels of its own, which only roughly stand for the ion's multiplets.", "dipole_and_polarisability": "ωB97M-V without its VV10 term, in PySCF, with all electrons in x2c-TZVPPall and diffuse functions. The polarisability is the electronic part alone, from the dipole in small static fields."}, "checks_against_measurements": ["On 1 measured peak cross section of a transition metal's compound, BEB on Hartree–Fock's levels is off by 0.30 Å² (2.0%), but that is too few to judge. BEB on G₀W₀'s levels is off by 9.7%.", "The rates, and the cross sections away from the peak, aren't checked.", "On 23 measured first photoelectron bands of transition metals' compounds (mostly closed shells), G₀W₀ is off by a mean of 0.25 eV (2.6%) and at most 0.7 eV, which passes the limit of 5% that was set beforehand. Their deeper levels aren't checked.", "On 16 measured polarisabilities (of hydrides, halides, three metallocenes and OsO4), ωB97M-V is off by a mean of 0.31 Å³ (3.6%), which passes the limit of 6% that was set beforehand, as do its trends. It had no case like this one, so this counts as unchecked."], "vertical_ionisation_energy_eV": {"ωB97M-V": 7.81, "PBE0-D3(BJ)": 7.89, "r²SCAN-D4": 7.9, "B2GP-PLYP-D3(BJ)": 7.9}, "Hartree–Fock_orbitals_[binding_eV,kinetic_eV,electrons]": [[9.0, 45.7, 1, "moved to the ionisation energy"], [9.9, 24.5, 3], [10.2, 30.3, 1], [11.1, 25.3, 1], [11.5, 27.6, 1], [12.2, 62.0, 1], [12.6, 51.9, 1], [12.7, 59.4, 2], [13.0, 54.2, 1], [13.4, 60.6, 1], [17.4, 51.7, 2], [18.2, 53.5, 10], [18.7, 51.1, 8], [19.0, 52.1, 2], [19.9, 50.9, 2], [22.8, 70.4, 6], [23.2, 63.4, 2], [26.4, 13.8, 2], [42.1, 78.1, 8], [61.0, 59.6, 3], [62.5, 59.6, 3], [89.1, 37.2, 2], [310.7, 436.2, 8], [563.1, 794.4, 8]], "BEB_cross_section_Å²": {"8 eV": 0.0168, "10 eV": 0.233, "12 eV": 1.08, "15 eV": 2.83, "20 eV": 5.66, "30 eV": 11.2, "50 eV": 16.4, "70 eV": 18.0, "100 eV": 18.1, "200 eV": 15.1, "500 eV": 9.3, "1000 eV": 5.75}, "its_peak": {"eV": 86, "Å²": 18.2}, "BEB_rate_coefficient_for_Maxwellian_electrons_m³_per_s": {"kT = 2 eV": {"value": 5.6e-16, "with_the_methods'_highest_and_lowest_ionisation_energies": [5.5e-16, 5.6e-16]}, "kT = 3 eV": {"value": 3.9e-15, "with_the_methods'_highest_and_lowest_ionisation_energies": [3.8e-15, 3.9e-15]}, "kT = 5 eV": {"value": 2.3e-14, "with_the_methods'_highest_and_lowest_ionisation_energies": [2.3e-14, 2.3e-14]}, "kT = 10 eV": {"value": 1.2e-13, "with_the_methods'_highest_and_lowest_ionisation_energies": [1.2e-13, 1.2e-13]}}, "on_G₀W₀'s_levels": {"G₀W₀_levels_[binding_eV,kinetic_eV,electrons,make-up]": [[7.8, 49.9, 1, "35% Ru 4d, 21% Br 4p"], [9.2, 28.7, 2, "78% Br 4p"], [9.3, 26.5, 1, "86% Br 4p"], [9.5, 34.1, 1, "60% Br 4p, 21% Ru 4d"], [10.4, 31.0, 1, "63% Br 4p"], [10.4, 62.2, 1, "75% Ru 4d"], [10.7, 29.1, 1, "67% Br 4p"], [10.7, 61.9, 1, "73% Ru 4d"], [11.2, 46.6, 2, "55% Ru 4d, 32% Br 4p"], [11.2, 56.8, 2, "66% Ru 4d"], [15.2, 52.5, 2, "36% C 2s, 28% C 2p"], [16.2, 54.5, 2, "39% O 2p, 22% C 2p"], [16.6, 55.0, 9, "62% O 2p, 27% C 2p"], [16.9, 52.0, 9, "55% O 2p, 32% C 2p"], [17.3, 57.1, 2, "39% O 2p"], [19.7, 69.6, 6, "50% O 2p, 21% C 2s"], [20.0, 60.2, 2, "33% O 2p, 28% C 2s"], [22.7, 14.0, 2, "91% Br 4s"], [35.7, 79.3, 8, "57% O 2s"], [54.8, 60.1, 6, "98% Ru 4p", "DFT's"], [78.2, 37.5, 2, "94% Ru 4s", "DFT's"], [284.0, 435.4, 8, "99% C 1s", "DFT's"], [526.2, 793.7, 8, "100% O 1s", "DFT's"]], "BEB_cross_section_Å²": {"8 eV": 0.0186, "10 eV": 0.423, "12 eV": 1.67, "15 eV": 3.81, "20 eV": 7.69, "30 eV": 14.3, "50 eV": 19.9, "70 eV": 21.5, "100 eV": 21.3, "200 eV": 17.6, "500 eV": 10.7, "1000 eV": 6.58}, "its_peak": {"eV": 82, "Å²": 21.6}, "BEB_rate_coefficient_for_Maxwellian_electrons_m³_per_s": {"kT = 2 eV": 8e-16, "kT = 3 eV": 5.4e-15, "kT = 5 eV": 3.1e-14, "kT = 10 eV": 1.5e-13}, "agreement": "Its first level, at 7.78 eV, is 1% below ωB97M-V's vertical ionisation energy without its spin–orbit shift. Its peak is 19% above that on Hartree–Fock's levels, and its rate at kT = 3 eV is 39% above theirs."}, "in_ωB97M-V": {"dipole_moment_D": 3.37, "mean_polarisability_Å³": 17.8}, "atoms_in_ωB97X-D3(BJ)_Å": "Ru 0.000 0.000 0.000; Br -1.822 -1.366 -1.017; C 1.180 -0.899 -1.292; O 1.830 -1.452 -2.031; C 1.264 1.383 0.335; O 2.025 2.201 0.547; C -1.449 0.970 0.909; O -2.305 1.488 1.432; C 0.465 -1.128 1.517; O 0.757 -1.760 2.410", "run_times": ["ωB97X-D3(BJ) relaxations of a neutral species, with its vibrations, and its single points in four functionals and with spin–orbit coupling, and its ions at that structure, its Hartree–Fock orbitals and its dipole in small fields, in PySCF (10 atoms): 4,733 s on 8 vCPUs (AMD EPYC).", "ωB97X-D3(BJ) single points of a neutral and its cation, with the neutral's Hartree–Fock orbitals and G0W0 levels, in PySCF (10 atoms): 450 s on 8 vCPUs (Intel Xeon)."]}